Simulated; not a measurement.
{"formula": "MgAl5", "space_group": "P1", "property": "electric field gradients and quadrupole couplings", "method": {"name": "r²SCAN", "program": "dft", "known_error": "In our tests on 74 crystals, 83 quadrupole couplings of various elements lay typically 10% from the measured ones, and within 25% four times in five, though small ones can be far off."}, "notes": ["The gradients are for atoms at rest. Vzz is the tensor's principal value of largest size. A coupling is the size of eQVzz/h, for the isotope's tabulated quadrupole moment Q (Stone, IAEA, INDC(NDS)-0833, 2021). A site's number counts its element's sites in the structure's order."], "caution": "Some of these results are doubtful; see the notes after them.", "values": {"sites": {"Mg": {"Vzz_1e21_V_per_m2": 0.05, "asymmetry": 0.72, "isotope": "25Mg", "quadrupole_coupling_size_MHz": 0.235, "highest_NQR_line_MHz": 0.065}, "Al1": {"Vzz_1e21_V_per_m2": -0.43, "asymmetry": 0.55, "Vzz_axis": "at 49° to its shortest bond (to Al)", "isotope": "27Al", "quadrupole_coupling_size_MHz": 1.53, "highest_NQR_line_MHz": 0.434}, "Al2": {"Vzz_1e21_V_per_m2": -0.6, "asymmetry": 0.53, "Vzz_axis": "at 30° to its shortest bond (to Al)", "isotope": "27Al", "quadrupole_coupling_size_MHz": 2.14, "highest_NQR_line_MHz": 0.611}, "Al3": {"Vzz_1e21_V_per_m2": 0.41, "asymmetry": 1.0, "isotope": "27Al", "quadrupole_coupling_size_MHz": 1.45, "highest_NQR_line_MHz": 0.383}, "Al4": {"Vzz_1e21_V_per_m2": 0.31, "asymmetry": 0.59, "Vzz_axis": "towards a neighbouring Al", "isotope": "27Al", "quadrupole_coupling_size_MHz": 1.1, "highest_NQR_line_MHz": 0.311}, "Al5": {"Vzz_1e21_V_per_m2": -0.22, "asymmetry": 0.98, "isotope": "27Al", "quadrupole_coupling_size_MHz": 0.769, "highest_NQR_line_MHz": 0.204}}}, "structure": {"cell": {"a": 2.88, "b": 5.514, "c": 6.827, "alpha": 104.85, "beta": 91.24, "gamma": 103.57}, "sites": [["Mg", "1a", 0, 0, 0], ["Al", "1a", 0.2811, 0.5518, 0.0589], ["Al", "1a", 0.3349, 0.6706, 0.6613], ["Al", "1a", 0.6115, 0.2322, 0.7188], ["Al", "1a", 0.6721, 0.3445, 0.3428], ["Al", "1a", 0.9407, 0.8965, 0.3935]], "relaxed_in": "r²SCAN", "starting_structure": "a calculated one from the Alexandria database"}, "ground_state": {"method": "r²SCAN", "program": "dft", "energy_above_hull_meV_per_atom": 62, "magnetic_order": "none"}, "notes_on_the_results": {"notes": ["At Al3, a coarser mesh of k-points changes the gradient by 6%.", "At Al4, a coarser mesh of k-points changes the gradient by 7%.", "At Al5, a coarser mesh of k-points changes the gradient by 11%.", "By Löwdin's projections, Al1's p orbital along the axis of Vzz holds 0.88 electrons, and the two across it 0.70 each on average; Al2's p orbital along the axis of Vzz holds 0.83 electrons, and the two across it 0.69 each on average; Al3's p orbital along the axis of Vzz holds 0.70 electrons, and the two across it 0.75 each on average. These counts move charge from anions to cations, so they compare only between sites with like neighbours, and to about 0.03 electron. In our tests an imbalance of under 0.2 electron followed the gradient poorly.", "At Mg, a coarser mesh of k-points may change the gradient by up to a quarter, or by 0.04 × 10²¹ V/m² where it is small.", "Where the asymmetry is near 1, Vzz's sign and axis say little."]}, "run_times": {"this_property": ["r²SCAN single point with electric field gradients, 2 runs (6 atoms): 21 s (2,112 k-points) and 28 s (4,368 k-points) on 16 vCPUs (AMD EPYC).", "r²SCAN single point (6 atoms, 960 k-points): 11 s on 16 vCPUs (AMD EPYC).", "Together these used 16 vCPU-minutes."]}}